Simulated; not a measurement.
{"formula": "Au2MnAl", "space_group": "P4/mmm", "property": "electric field gradients and quadrupole couplings", "method": {"name": "r²SCAN", "program": "dft", "known_error": "These runs use the DFT code's usual PAW data, as the ground state did."}, "notes": ["The gradients are for atoms at rest. Vzz is the tensor's principal value of largest size. A coupling is the size of eQVzz/h, for the isotope's tabulated quadrupole moment Q (Stone, IAEA, INDC(NDS)-0833, 2021).", "Spin–orbit coupling is left out, which can move the gradients at and beside Au. In our tests it moved some heavy elements' by next to nothing, and Bi's in Bi₂Se₃ by over half.", "The gradients are those of the magnetic state, whose order, uneven filling of the orbitals or slight distortion can give a site a gradient or an asymmetry that the structure's symmetry forbids. Where it makes a site's atoms differ, the largest is given. An NQR line leaves out the hyperfine field of that order, which would split it.", "The remaining notes are on the crystal's structure and ground state.", "r²SCAN can give a metal moments that are too large, or that the real one lacks, and can choose the wrong order."], "caution": "Some of these results are doubtful; see the notes after them.", "values": {"sites": {"Au": {"Vzz_1e21_V_per_m2": -9.44, "asymmetry": 0.74, "Vzz_axis": "at right angles to c", "isotope": "197Au", "quadrupole_coupling_size_MHz": 125, "highest_NQR_line_MHz": 67.8}, "Mn": {"Vzz_1e21_V_per_m2": -1.8, "asymmetry": 0.0, "isotope": "55Mn", "quadrupole_coupling_size_MHz": 14.4, "highest_NQR_line_MHz": 4.32}, "Al": {"Vzz_1e21_V_per_m2": 1.14, "asymmetry": 0.0, "isotope": "27Al", "quadrupole_coupling_size_MHz": 4.04, "highest_NQR_line_MHz": 1.21}}}, "structure": {"cell": {"a": 4.33, "c": 3.438}, "sites": [["Au", "2e", 0, 0.5, 0.5], ["Mn", "1a", 0, 0, 0], ["Al", "1c", 0.5, 0.5, 0]], "relaxed_in": "r²SCAN", "starting_structure": "a calculated one from the Open Quantum Materials Database"}, "ground_state": {"method": "r²SCAN", "program": "dft", "energy_above_hull_meV_per_atom": 14, "magnetic_order": "antiferromagnetic"}, "notes_on_the_results": {"notes": ["By Löwdin's projections in the DFT code, Au's d orbitals hold 9.64 electrons, and dxy + dx²−y² − (dxz + dyz)/2 − dz² is −0.04, with z along the axis of Vzz. These counts move charge from anions to cations, so they compare only between sites with like neighbours, and to about 0.03 electron. A positive imbalance makes Vzz more positive, but uneven p orbitals, which aren't counted, often outweigh it.", "The gradient at Au is less sure than the known error says. Those of linear gold(I) were 11 to 38% too small, and those of square-planar gold(III) up to 1.9 mm/s off, most of all where the measured one is near zero.", "At Mn and Al, a coarser mesh of k-points may change the gradient by up to a quarter, or by 0.04 × 10²¹ V/m² where it is small."]}, "run_times": {"this_property": ["r²SCAN single point with electric field gradients (8 atoms, 3,000 k-points, spin-polarised): 38 s on 16 vCPUs (Intel Xeon).", "r²SCAN single point with electric field gradients on a coarser k-mesh as a check (8 atoms, 1,440 k-points, spin-polarised): 1.8 min on 4 vCPUs (Intel Xeon).", "r²SCAN single point (8 atoms, 640 k-points, spin-polarised): 61 s on 4 vCPUs (AMD EPYC).", "Together these used 21 vCPU-minutes."]}}